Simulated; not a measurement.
{"formula": "NiPdPt2", "space_group": "R3m", "property": "magnetic ground state among collinear orders", "method": {"name": "r²SCAN", "program": "dft", "known_error": "On metals of V to Ni other than oxides and halides in our tests, it told rightly whether a magnet has a net moment or is an antiferromagnet in 82 of 96, made strong magnets' net moments 14% too large on average, and gave moments to 13 of 22 that have no magnetic order. Its competing phases and elements may have used any of our builds. Put on one zero, their energies agreed within 0.13 meV per atom in nine of ten, but about one magnetic run in fifty ended in another state."}, "notes": ["The moments are spins alone, and a site's is that within a sphere whose radius is about 0.4 of its atom's shortest bond.", "A label such as Pt1 counts that element's sites, in the structure's order.", "The values with spin–orbit coupling rest on a further run, with no atom moved and the spins started along c. All the others leave it out.", "Moments that are too large can reverse the polarisation's sign, as they do in iron.", "In our tests r²SCAN made most magnetic metals' net moments too large, a few by over half. A weak moment can be several times too large, and even a large one may not be real."], "caution": "Some of these results are doubtful; see the notes after them.", "values": {"magnetic_order": "ferromagnetic", "kind_of_order_is_decided_in_this_method": true, "net_moment_μB_per_formula_unit": 1.89, "magnetisation_T": 0.39, "site_moments_μB": {"Ni": 1.14, "Pd": 0.3, "Pt1": 0.28, "Pt2": 0.27}, "spin_polarisation_at_fermi_level_percent": -20, "with_spin_orbit": {"sizes_of_spin_moments_μB": {"Ni": 1.12, "Pd": 0.29, "Pt": 0.27}, "net_spin_moment_μB_per_formula_unit": 1.86}, "without_it_on_the_same_k_points": {"sizes_of_spin_moments_μB": {"Ni": 1.14, "Pd": 0.31, "Pt": 0.29}, "net_spin_moment_μB_per_formula_unit": 1.93}, "list_of_orders": [{"order": "parallel spins", "energy_meV_per_magnetic_atom": 0}, {"order": "spins opposed in none of the Ni–Ni pairs at 2.73 Å, none at 4.73 Å and half at 9.00 Å", "energy_meV_per_magnetic_atom": 16.8}, {"order": "spins opposed in none of the Ni–Ni pairs at 2.73 Å, none at 4.73 Å and all at 9.00 Å", "energy_meV_per_magnetic_atom": 30}, {"order": "spins opposed in 1/3 of the Ni–Ni pairs at 2.73 Å, 2/3 at 4.73 Å and 5/6 at 9.00 Å", "energy_meV_per_magnetic_atom": 73}]}, "structure": {"cell": {"a": 2.733, "c": 26.579}, "sites": [["Ni", "3a", 0, 0, 0], ["Pd", "3a", 0, 0, 0.167], ["Pt", "3a", 0, 0, 0.4107], ["Pt", "3a", 0, 0, 0.5894]], "relaxed_in": "r²SCAN", "starting_structure": "a calculated one from the Alexandria database"}, "ground_state": {"method": "r²SCAN", "program": "dft", "energy_above_hull_meV_per_atom": 9}, "notes_on_the_results": {"notes": ["By their coarse meshes of k-points, the list's energies can be several meV off.", "The polarisation is averaged over about 0.1 eV, and is negative since it favours the minority spin.", "The crystal lies 9 meV per atom above another structure of this formula, one from Alexandria in space group P4/mmm.", "This is the lowest state found from nine collinear starts. The list's distances and energies, per Ni, are from rougher runs with fewer k-points, on the structure relaxed from parallel spins. With the two compared states relaxed and with the full k-points, the best other state of short period (spins opposed in none of the pairs at 2.73 Å, none at 4.73 Å and all at 9.00 Å) lies 22 meV per Ni higher. An order that turns over less often, as with two layers up and two down, or unevenly, as with one spin in four, lies closer to parallel spins, at +10.7 meV per Ni with the full k-points, but isn't counted as the best other state. The list leaves out further states, from +84 up."]}}